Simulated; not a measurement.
{"formula": "Y12Fe6Al", "space_group": "Im-3", "property": "plasma frequency and Fermi velocity", "method": {"name": "r²SCAN", "program": "The DFT code and BoltzTraP2 26.3.1", "known_error": "In our tests on 28 metals, its plasma frequencies missed the measured ones by 13% in the median and were mostly too high, most of all in the magnets Fe and FeSn, at 1.7 and 2.6 times the measured."}, "notes": ["BoltzTraP2 interpolated the bands from 433 irreducible k-points. The sums over the Fermi surface are at 300 K, without spin–orbit coupling. The plasma frequency is Drude's, unscreened. All electrons are taken to have one mean free path λ, which isn't calculated. Correlations that make electrons heavier are left out.", "These are the figures of the magnetic order that is given, and can change much with that order.", "The remaining notes are on the crystal's structure and ground state.", "r²SCAN puts the magnetic metals Cr, Fe and Co too low in energy beside many of their compounds, so one that has been made can seem unstable, most of all where that element is among its competing phases.", "r²SCAN can give a metal moments that are too large, or that the real one lacks, and can choose the wrong order."], "structure": {"cell": {"a": 9.808}, "sites": [["Y", "24g", 0, 0.1925, 0.2948], ["Fe", "12e", 0.1118, 0, 0.5], ["Al", "2a", 0, 0, 0]], "relaxed_in": "r²SCAN", "starting_structure": "a calculated one from the Alexandria database"}, "values": {"plasma_frequency_eV": 1.68, "rms_fermi_velocity_1e5_m_per_s": 1.79, "resistivity_times_mean_free_path_1e-16_ohm_m2": 32.8, "spin_polarisation_of_current_percent": 0}, "ground_state": {"method": "r²SCAN", "program": "dft", "energy_above_hull_meV_per_atom": 85, "magnetic_order": "ferromagnetic"}, "notes_on_the_results": {"notes": ["The mean plasma frequency is 1.19 eV for the majority spin and 1.19 eV for the minority spin, which add in squares. In these sums the two spins have 0.37 and 0.47 states per eV and atom, with root-mean-square velocities of 1.91 and 1.70 × 10⁵ m/s. With one relaxation time, the current's spin polarisation is 0%."]}, "run_times": {"this_property": ["r²SCAN single point with band energies, 10 runs (19 atoms, 6×6×6 k-mesh, spin-polarised): from 29 s (bands at 76 k-points) to 2.4 min (bands at 320 k-points) on 16 vCPUs, summing to 13 min.", "BoltzTraP2, band interpolation and Boltzmann transport, 5 runs (19 atoms, 20 bands): from 3 s (18 irreducible k-points) to 7 s (433 irreducible k-points) on 4 vCPUs (AMD EPYC), summing to 21 s.", "Together these used 3.4 vCPU-hours."]}}